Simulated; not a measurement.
{"formula": "RbSrVBr6", "space_group": "P-31c", "property": "Bader charges", "method": {"name": "r²SCAN+U+rVV10 (U = 1 eV on V), with Bader's analysis of the density", "program": "our DFT code", "known_error": "In our tests on over 100 crystals, our DFT code's and VASP's mean charges of an element differed by 0.01 e in the median, and by about 0.3 e at most, in perchlorates, where our DFT code's match a calculation with all the electrons."}, "notes": ["A Bader charge is not an oxidation state: in a salt it's usually smaller, and in an alloy it also counts how the atoms share the space.", "Our own script averages the atoms' charges, and gives any maximum of the density on a bond between two like atoms of a non-metal or metalloid to those atoms.", "The remaining notes are on the crystal's structure and ground state.", "In our tests on five chlorides and bromides, the gap in r²SCAN with a U was up to 1.5 eV too narrow.", "r²SCAN+U+rVV10 can choose the wrong magnetic order, or give one to a crystal that really has none."], "caution": "The crystal's structure or ground state is in some doubt; see the notes after the results.", "values": {"mean_charges_e": {"Rb": 0.86, "Sr": 1.6, "V": 1.67, "Br": -0.69}, "mean_basin_volumes_Å3": {"Rb": 29.1, "Sr": 19.9, "V": 10.4, "Br": 42.2}}, "structure": {"cell": {"a": 7.415, "c": 13.626}, "sites": [["Rb", "2b", 0, 0, 0], ["Sr", "2c", "1/3", "2/3", 0.25], ["V", "2d", "2/3", "1/3", 0.25], ["Br", "12i", 0.0477, 0.392, 0.6397]], "relaxed_in": "r²SCAN+U+rVV10 (U = 1 eV on V)", "starting_structure": "a calculated one from the Alexandria database"}, "ground_state": {"method": "r²SCAN+U+rVV10", "program": "our DFT code", "energy_above_hull_meV_per_atom": 72, "magnetic_order": "ferromagnetic", "kind_of_order_is_decided_in_this_method": false}, "notes_on_the_results": {"notes": ["The basins leave out 4% of the cell, where the density is under 0.001 electrons per bohr³.", "The remaining notes are on the crystal's structure and ground state.", "The magnetic order is undecided, since the lowest states are too close to rank with confidence. The spins lie 7.4 Å or more apart and hardly couple, so they would be paramagnetic at all but the lowest temperatures."]}, "run_times": {"this_property": ["Our DFT code, r²SCAN+U+rVV10 single point with Bader charges (18 atoms, 75 k-points, spin-polarised): 44 s on 16 vCPUs (Intel Xeon)."]}}